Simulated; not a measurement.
{"what": "The least recoil energy that knocks Si off a surface, as in sputtering and in the ion step of plasma atomic layer etching", "surface": "Si(100)-(2×1), with one NH₂ and one H on each dimer, and every NH₂ on the same side of the row", "kick": "It's given to the Si atom, along the outward normal.", "series": "Other records change the material, its ending, the modifier, its coverage, the kicked atoms or the angle.", "method": "Born–Oppenheimer molecular dynamics in plane-wave PAW DFT, with r²SCAN in VASP, a cutoff of 400 eV and no dipole correction. It has a shifted 2×2 mesh, Gaussian smearing of 0.08 eV, whose free energy it follows, and the PAW files H, N and Si.", "search": "The kicked atoms are given one common velocity, and the rest start still, at 0 K. Velocity Verlet moves them on VASP's forces, with no thermostat and a time step that keeps each move under about 0.1 Å. As bonds stretch, the electrons are solved again from spin-polarised starts, and a lower state is taken. A trial near the threshold then goes back to about where that state became the lower. The energy that it still gains is added to the outward motion of the kicked atoms and their ligands. A trial ends once the leading atom has turned back, or has come clear, with whatever it carries, by 2.5 Å more than the covalent radii's sum and at least 4 Å, or by 0.8 Å less once it's over the whole slab and pulled by under 0.2 eV/Å. One that does neither in 1.6 ps or 700 steps, or that nears the slab's next image, counts as not leaving. One that is clear counts as leaving if it has energy to spare. That is its kinetic energy along the normal, less the binding that remains and the numerical drift of the total energy, of which a hot molecule, or one with atoms that weren't kicked, is charged only its rise's share. The binding comes from the slab and the fragment calculated apart, each neutral and as it stands. Kicks are tried until one that takes it off and one that doesn't lie within 6%. That assumes that a stronger kick never does less, which can fail where the atom runs into others or can take them with it. Where that seemed likely, a weaker kick was tried too.", "limits": "This is one site and one direction, and counts only the first flight. What leaves is taken to be neutral, and the electrons stay in their lowest state that was found. Their total spin is free to change, which a real flight may be too quick for, and would then cost more. There are no vibrations, which would spread the threshold, and no spin–orbit coupling, which would lower it for a heavy open-shell atom. It isn't the ion energy at which sputtering begins, since an ion passes on only part of its energy, and that has to be turned outwards.", "check_against_measurements": "Three thresholds in r²SCAN were checked against electron-beam damage. A threshold's largest part is the energy to free an atom, which was checked by 24 elements' cohesive energies, without zero-point or spin–orbit terms. In r²SCAN those are a mean of 0.36 eV (6%) off, and the differences between elements 0.51 eV (25%), of which 94% have the right sign. The three thresholds meet the marks that were set beforehand, but those differences miss theirs, of 20%, so a comparison between elemental solids is rough. Si's own cohesive energy is 4.67 eV, 0.2% over its sublimation enthalpy at 298 K (CODATA, 1989). Its bonds to other elements weren't checked.", "slab": "H₂₈N₄Si₅₆, over 118 Å². The slab was cut from the bulk crystal, with 7 atomic layers and an H-capped back. The lowest 2 layers and their H are held. The top's arrangement is the lowest in DFT of several that annealing with the learned potential PET-MAD-S proposed. Its lattice is r²SCAN+rVV10's, from our DFT code. Its free atoms were relaxed in r²SCAN in VASP, to a largest force of 0.03 eV/Å.", "threshold_in_r²SCAN": {"eV": 12.8, "between_eV": [12.78, 13.48], "found": "where the spare energy vanishes, by interpolation", "the_Si_leaves_just_above_it_as": "Si", "ratio_to_the_frozen_removal_energy": 1.44}, "the_kicked_atoms": {"about": "In r²SCAN, before the kick. Bonds are judged by distance, up to 1.25 times the covalent radii's sum, but none is counted between a compound's cations, and only one for an H on a non-metal.", "kicked_mass_Da": 28.1, "depth_of_the_Si_under_the_highest_atom_Å": 3.49, "bonds_to_the_rest_Å": {"Si–Si": [2.35, 2.36, 2.37, 2.38]}, "in_the_way": "Going straight, a kicked Si would pass 2.00 Å from Si 48. They're 2.36 Å apart at rest, and their covalent radii sum to 2.22.", "the_slab's_gap_on_these_k_points_eV": 1.55}, "frozen_removal_energy": {"about": "The energy to take the kicked atoms far away with every atom frozen, theirs and the slab's, as single points on the r²SCAN structure. The slab and the free atoms are each neutral, and each the lowest that a few starting spins led to. The other methods start from r²SCAN's electronic states, and only rVV10 has long-range dispersion. Nothing relaxes, so it's more than a desorption energy.", "eV": {"r²SCAN": 8.92, "r²SCAN+rVV10": 9.07, "PBEsol": 8.99, "RPBE": 8.11, "HSE06": 9.08}, "the_methods": "agree that it costs energy", "spread_eV": 0.96, "spread_%_of_r²SCAN's": 10.8, "moments_in_r²SCAN_μB": {"free Si": 2, "the slab that is left": 2.0}}, "trials_in_r²SCAN": [{"kick_eV": 12.78, "outcome": "Si comes clear, but would fall back", "after_fs": 212, "steps_calculated": 156, "highest_rise_Å": 6.86, "kinetic_energy_along_the_normal_eV": 0.25, "binding_that_remains_eV": 0.1, "spare_eV": -0.05, "gained_by_changes_of_spin_state_eV": 0.06, "drift_of_the_total_energy_%_of_the_kick": 1.5}, {"kick_eV": 13.48, "outcome": "Si leaves", "after_fs": 120, "steps_calculated": 95, "highest_rise_Å": 5.84, "kinetic_energy_along_the_normal_eV": 1.37, "binding_that_remains_eV": 0.13, "spare_eV": 1.14, "gained_by_changes_of_spin_state_eV": 0.02, "drift_of_the_total_energy_%_of_the_kick": 0.8}], "the_slowest_flight_that_left": {"about": "In r²SCAN, after the kick of 13.48 eV. The rise, the kinetic energy and the pull are along the normal, for the centre of mass of the kicked atoms with any ligands that hung on them, less any that have broken away. Their moment is that within the PAW spheres, which hold only part of it.", "columns": ["fs", "rise_Å", "kinetic_energy_eV", "the_cell's_potential_energy_eV", "pull_back_eV_per_Å", "moment_μB"], "rows": [[5.71, 0.54, 11.84, 1.62, 5.43, 0.0], [12.06, 1.07, 8.77, 4.3, 5.23, 0.0], [18.11, 1.51, 6.86, 5.43, 3.64, 0.0], [26.26, 2.03, 5.05, 6.52, 3.33, 0.0], [34.95, 2.51, 3.94, 7.21, 1.65, 0.03], [45.81, 3.05, 3.34, 7.64, 0.72, 0.25], [56.91, 3.56, 2.9, 8.35, 1.01, 0.37], [67.41, 4.01, 2.44, 8.95, 1.0, 0.44], [80.35, 4.52, 1.99, 9.62, 0.77, 0.5], [95.35, 5.04, 1.64, 10.03, 0.55, 0.52], [109.57, 5.5, 1.45, 10.24, 0.29, 0.56]], "hardest_pull_eV_per_Å": 6.02, "at_a_rise_of_Å": 0.8, "as_Si_comes_clear": {"angle_from_the_normal_deg": 21, "kinetic_energy_of_its_sideways_motion_eV": 0.21, "kinetic_energy_of_the_slab_eV": 1.56, "largest_move_of_an_atom_of_the_slab_Å": 2.84}}, "least_energy_of_a_particle_that_could_give_the_kick": {"about": "By the kinematics of one elastic head-on collision, from the r²SCAN threshold. They hold only for one direct hit from behind the atom, as by an electron that has crossed a thin foil, and aren't thresholds for a plasma's ions.", "an_ion_eV": {"He": 29.3, "Ne": 13.2, "Ar": 13.2, "Kr": 17.0, "Xe": 22.1}, "an_electron_keV": 144.0}, "tests_of_the_method": {"The frozen removal energy in r²SCAN on a Γ-centred 3×3 mesh": {"eV": 8.92, "difference_eV": 0.0, "difference_%": 0.0}}, "structure": {"about": "In Å, with atoms counted from 0.", "cell": [[10.872, 0.0, 0.0], [0.0, 10.872, 0.0], [0.0, 0.0, 25.2]], "symbols": ["Si", "Si", "Si", "Si", "Si", "Si", "Si", "Si", "Si", "Si", "Si", "Si", "Si", "Si", "Si", "Si", "Si", "Si", "Si", "Si", "Si", "Si", "Si", "Si", "Si", "Si", "Si", "Si", "Si", "Si", "Si", "Si", "Si", "Si", "Si", "Si", "Si", "Si", "Si", "Si", "Si", "Si", "Si", "Si", "Si", "Si", "Si", "Si", "Si", "Si", "Si", "Si", "Si", "Si", "Si", "Si", "H", "H", "H", "H", "H", "H", "H", "H", "H", "H", "H", "H", "H", "H", "H", "H", "N", "H", "H", "N", "H", "H", "H", "H", "H", "H", "N", "H", "H", "N", "H", "H"], "positions": [[5.436, 5.436, 2.928], [8.154, 8.154, 2.928], [5.436, 0.0, 2.928], [8.154, 2.718, 2.928], [0.0, 5.436, 2.928], [2.718, 8.154, 2.928], [0.0, 0.0, 2.928], [2.718, 2.718, 2.928], [9.513, 6.795, 4.287], [1.359, 9.513, 4.287], [9.513, 1.359, 4.287], [1.359, 4.077, 4.287], [4.077, 6.795, 4.287], [6.795, 9.513, 4.287], [4.077, 1.359, 4.287], [6.795, 4.077, 4.287], [8.176, 5.413, 5.643], [0.022, 8.131, 5.643], [8.131, 0.023, 5.643], [10.849, 2.74, 5.643], [2.696, 5.459, 5.644], [5.413, 8.176, 5.643], [2.74, 10.849, 5.643], [5.458, 2.696, 5.643], [1.358, 6.795, 7.082], [4.076, 9.512, 7.082], [1.36, 1.359, 6.919], [4.077, 4.077, 6.92], [6.795, 6.795, 6.92], [9.513, 9.512, 6.919], [6.794, 1.359, 7.082], [9.512, 4.077, 7.082], [0.006, 5.429, 8.481], [2.724, 8.147, 8.481], [0.004, 10.868, 8.237], [2.722, 2.715, 8.238], [5.439, 5.433, 8.237], [8.157, 8.151, 8.238], [5.441, 10.864, 8.481], [8.159, 2.711, 8.481], [4.17, 6.729, 9.728], [6.888, 9.447, 9.728], [4.007, 1.428, 9.724], [6.725, 4.145, 9.725], [9.443, 6.863, 9.725], [1.289, 9.581, 9.725], [9.606, 1.293, 9.727], [1.452, 4.011, 9.728], [3.241, 4.953, 10.969], [5.959, 7.672, 10.969], [2.209, 0.505, 10.937], [4.927, 3.223, 10.938], [7.645, 5.941, 10.937], [10.362, 8.66, 10.938], [8.677, 10.39, 10.969], [0.524, 2.235, 10.969], [4.63, 4.63, 2.006], [6.242, 6.242, 2.006], [7.348, 7.348, 2.006], [8.959, 8.959, 2.006], [4.632, 10.068, 2.0], [6.239, 0.804, 2.0], [7.35, 1.914, 2.0], [8.957, 3.522, 2.0], [0.804, 6.239, 2.0], [10.068, 4.632, 2.0], [3.522, 8.957, 2.0], [1.914, 7.35, 2.0], [0.806, 0.806, 2.006], [10.066, 10.066, 2.006], [1.912, 1.912, 2.006], [3.524, 3.524, 2.006], [2.931, 5.445, 12.612], [2.521, 4.74, 13.219], [2.427, 6.318, 12.734], [5.651, 8.163, 12.612], [5.144, 9.035, 12.735], [5.244, 7.457, 13.22], [2.589, 0.128, 12.335], [5.307, 2.845, 12.335], [8.024, 5.564, 12.335], [10.741, 8.282, 12.335], [8.369, 0.014, 12.611], [7.96, 10.183, 13.221], [7.866, 0.888, 12.73], [0.216, 2.725, 12.612], [10.679, 2.018, 13.218], [10.578, 3.595, 12.735]], "held_atoms": [0, 1, 2, 3, 4, 5, 6, 7, 8, 9, 10, 11, 12, 13, 14, 15, 56, 57, 58, 59, 60, 61, 62, 63, 64, 65, 66, 67, 68, 69, 70, 71], "kicked_atoms": [40], "direction_of_the_kick": [0, 0, 1], "moves_of_over_0.2_Å_by_the_end_of_the_trial_at_13.48_eV": {"Si 33": [0.29, -0.27, -0.04], "Si 36": [-0.39, 0.41, 0.23], "Si 39": [-0.15, 0.17, 0.04], "Si 40": [-1.31, 0.45, 5.84], "Si 41": [-0.13, -0.22, 0.31], "Si 43": [-0.22, 0.29, 0.19], "Si 45": [0.16, -0.15, 0.02], "Si 47": [0.1, 0.02, 0.19], "Si 48": [-0.02, -0.46, 0.59], "Si 49": [0.53, 0.15, 1.0], "Si 52": [0.06, 0.04, 0.26], "N 72": [-0.26, -1.15, 0.59], "H 73": [0.43, -1.21, 0.59], "H 74": [-0.75, -1.87, 0.62], "N 75": [1.93, 0.16, 0.64], "H 76": [2.73, 0.25, 0.62], "H 77": [2.75, 0.17, 0.67], "H 79": [0.2, -0.22, 0.05], "H 80": [0.28, -0.21, 0.09], "N 82": [0.34, 0.39, -0.08], "H 83": [0.27, 0.81, 0.16], "H 84": [0.55, 0.48, -0.35], "H 87": [-0.32, -0.17, -0.07]}}, "run_times": ["r²SCAN relaxation in VASP (88 atoms): 232 s on 32 vCPUs (AMD EPYC).", "single point in VASP (r²SCAN), 6 runs (87 to 88 atoms): 109 to 873 s each on 32 vCPUs (AMD EPYC, Intel Xeon).", "single points of a free atom or molecule in VASP, in several spin states (r²SCAN) (1 atoms): 33 s on 16 vCPUs (AMD EPYC).", "a leg of a r²SCAN trajectory in VASP, 6 runs (88 atoms): 549 to 5,071 s each on 32 vCPUs (AMD EPYC, Intel Xeon).", "single points in VASP (r²SCAN, r²SCAN+rVV10, PBEsol, RPBE), 2 runs (87 to 88 atoms): 151 to 455 s each on 32 vCPUs (AMD EPYC).", "single points of a free atom or molecule in VASP, in several spin states (r²SCAN, r²SCAN+rVV10, PBEsol, RPBE) (1 atoms): 51 s on 16 vCPUs (AMD EPYC).", "r²SCAN single point in VASP, with Bader's charges by critic2 (88 atoms): 78 s on 32 vCPUs (AMD EPYC).", "single points in VASP (r²SCAN, HSE06), 2 runs (87 to 88 atoms): 1,052 to 1,295 s each on 32 vCPUs (AMD EPYC).", "single points of a free atom or molecule in VASP, in several spin states (r²SCAN, HSE06) (1 atoms): 46 s on 16 vCPUs (AMD EPYC)."]}